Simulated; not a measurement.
{"formula": "GaMo4S8", "space_group": "F-43m", "property": "relaxed structure and ground state", "method": {"name": "MS2", "program": "VASP 6.6.1", "in_general": "The crystal is relaxed with density functional theory in VASP, a plane-wave PAW code, using MS2, a meta-GGA functional, with spin. DFT starts from a learned potential's guess (PET-MAD or PET-OMat) where that lies near the starting structure, and from the starting structure too where the guess goes far. A few collinear magnetic orders are tried wherever a moment survives, and the relaxation keeps the starting symmetry unless such an order lowers it. All this is at 0 K, for perfectly ordered crystals, without zero-point energy, spin–orbit coupling, a Hubbard U or long-range dispersion forces. VASP gives the energies, forces and stresses, and our own optimiser moves the atoms and the cell, with the stress corrected for the finite cutoff. In our tests, runs on one structure settled in states up to 0.17 eV per atom apart, and volumes were up to 8% too small."}, "caution": "Some of these results are doubtful; see the notes after them.", "structure": {"cell": {"a": 9.769}, "sites": [["Ga", "4a", 0, 0, 0], ["Mo", "16e", 0.3983, 0.3983, 0.3983], ["S", "16e", 0.1354, 0.1354, 0.1354], ["S", "16e", 0.6338, 0.6338, 0.6338]], "relaxed_in": "MS2", "starting_structure": "a measured one from the Crystallography Open Database", "before_relaxation": {"space_group": "F-43m", "cell": {"a": 9.74}, "sites": [["Ga", "4a", 0, 0, 0], ["Mo", "16e", 0.3974, 0.3974, 0.3974], ["S", "16e", 0.135, 0.135, 0.135], ["S", "16e", 0.6343, 0.6343, 0.6343]]}}, "values": {"volume_Å3_per_atom": 17.93, "density_g_per_cm3": 5.06, "formation_energy_eV_per_atom": -0.828, "band_gap_eV": 0.39, "least_direct_gap_eV": 0.47, "magnetic_order": "ferromagnetic", "net_spin_moment_μB_per_formula_unit": 1.0, "largest_atomic_spin_moment_μB": 0.18}, "measured": ["Measured at an unlisted temperature: a = 9.740 Å (Journal of Solid State Chemistry, 1984; COD 1008242). The relaxed volume is 0.9% larger. In the measured cell, the relaxed fractional coordinates put every atom within 0.02 Å of its measured place."], "notes_on_the_results": {"notes": ["Relaxed GaMo₄S₈: space group F-43m, 13 atoms in the primitive cell, 17.93 Å³ per atom, 5.06 g/cm³", "Neighbours: Ga has 4 S at 2.29 Å [GaS₄ tetrahedron]. Mo has 6 S (3 at 2.34 and 3 at 2.61 Å) and 3 Mo at 2.81 Å [MoS₆ octahedron, uneven bonds, angles 75 to 104°]. S1 has 1 Ga at 2.29 Å and 3 Mo at 2.61 Å. S2 has 3 Mo at 2.34 Å.", "Formation energy: −0.828 eV per atom, from α-Ga (space group Cmce), bcc Mo (space group Im-3m) and orthorhombic S₈ (space group Fddd).", "Magnetism: undecided, since the lowest states are too close to rank with confidence. One has opposed spins and no net moment, and the results here are for another, which is ferromagnetic, with a net moment of 1.00 μB per formula unit (μ₀M = 0.050 T). The moments within atomic spheres, whose radii are about 0.4 of each atom's shortest bond and so grow with it, are Mo 0.17 μB.", "This is the lowest state found from 19 collinear starts. On one structure close to the final one, rougher runs with fewer k-points give the states these energies in meV per Mo, by the share of Mo–Mo pairs that are opposed: parallel, 0; 2/3 at 4.08 Å and 1/3 at 4.11 Å (0.2 μB on only half of the Mo), +0.6; none at 4.08 Å and all at 4.11 Å, +0.6. With each relaxed and with the full k-points, the best other state lies 0.5 meV per Mo higher. In the rougher runs, an opposed order at +0.6 meV per Mo has a gap in MS2 that is 0.07 eV wider than parallel spins'.", "The starting symmetry leaves electrons in a partly filled degenerate level, so strains that split it were tried too, and led to this state.", "Parallel spins gain 28 meV per Mo on leaving the crystal's symmetry, under which the electrons share a degenerate level's orbitals equally. That comes from filling some of those orbitals rather than others, together with the distortion, and mostly from the filling if the atoms hardly move.", "That distortion strains the crystal by up to 1.2% and shifts atoms by up to 0.05 Å, which is averaged out in the structure above. Before that averaging, 3/4 of Mo has 6 S at 2.33 to 2.61 Å and 1/4 has 6 S (3 at 2.36 and 3 at 2.63 Å).", "Band gap (MS2): 0.39 eV, indirect, from X to Γ. Both edges belong to the minority spin. The least direct gap within one spin is 0.47 eV, at a point near k = (0.81, 0.5, 0.19). Here k is in the reciprocal axes of the conventional cell."]}, "run_times": {"this_calculation": ["VASP, MS2 single point, 16 runs (13 atoms, light settings): from 3.5 min (5×5×5 k-mesh) to 11 min (5×5×5 k-mesh, spin-polarised) on 4 vCPUs, summing to 1.9 h.", "VASP, MS2 single point, 13 runs (spin-polarised): from 3.7 min (13 atoms, 5×5×5 k-mesh, light settings) to 23 min (26 atoms, 64 k-points) on 16 vCPUs, summing to 1.9 h.", "The learned potential PET-OMat, finite-difference Hessian to precondition DFT's relaxation, 2 runs (13 atoms): 13 to 14 s each on 4 vCPUs (AMD EPYC).", "VASP, MS2 relaxation, 2 runs (13 atoms, spin-polarised): 14 min (5×5×5 k-mesh, 4 steps) and 33 min (50 k-points, 6 steps) on 16 vCPUs.", "VASP, MS2 single point with band energies (13 atoms, 108 k-points, bands at 97 k-points, spin-polarised): 22 min on 16 vCPUs (AMD EPYC).", "Together these used 57 vCPU-hours."]}}